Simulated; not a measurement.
{"formula": "Ca2Al3Ge", "space_group": "Pmm2", "property": "orbital make-up of the electronic states", "method": {"name": "r²SCAN, with Löwdin's projections of the states", "program": "our DFT code", "known_error": "In our tests on 61 crystals, our DFT code and VASP agreed within 0.05 eV on a centre and 1 point on a share nine times in ten, but another choice of orbitals often changes a share by 10 to 60% of itself, and typically moves a centre by 0.1 eV, or by 0.3 for an early metal's d and 0.7 for a metal's p."}, "notes": ["Our DFT code projects the states on free atoms' orbitals, made orthogonal by Löwdin's method, and our own script averages over energy, so counts and shares are approximate.", "A shell's centre is the mean energy of the middle 80% of its filled states, over all its element's atoms, and its marks are the means around their 10% and 90% points. Its count includes its share of the bonds, so a formally empty shell has one too.", "Energies are from the Fermi level, and states are counted down to −17 eV. A shell may have gaps between its marks, so its centre is a mean and needn't be a level. Weight in a distant band can pull a mark far out, and the centre too.", "Densities of states are of both spins, and are converged to about 5%, except beside narrow peaks and in dips. Those at the Fermi level are averaged over about 0.1 eV, so beside a steep edge they take in its tail.", "The rest of the states lies in shells that aren't named, such as most elements' outer s, or in no orbital, as between the atoms. Most metals' empty p shells aren't projected on, so their neighbours' counts and shares take in part of that weight.", "The empty d shell of Ca is projected on for the shares, and not for the counts.", "The d shell of Ca is wide enough to take in part of the neighbours' states, so its weight at the Fermi level can be too high."], "caution": "The crystal's structure or ground state is in some doubt; see the notes after the results.", "structure": {"cell": {"a": 4.331, "b": 4.451, "c": 7.494}, "sites": [["Ca", "1a", 0, 0, 0], ["Ca", "1c", 0.5, 0, 0.491], ["Al", "1b", 0, 0.5, 0.3287], ["Al", "1b", 0, 0.5, 0.6648], ["Al", "1d", 0.5, 0.5, 0.831], ["Ge", "1d", 0.5, 0.5, 0.1609]], "relaxed_in": "r²SCAN", "starting_structure": "a guess, made by putting other elements into a known structure and scaling its cell"}, "values": {"filled_shells": {"Al 3p": {"electrons_per_atom": 2.7, "centre_eV": -2.45, "lower_mark_eV": -6.6, "upper_mark_eV": -0.5}, "Ge 4s": {"electrons_per_atom": 1.3, "centre_eV": -9.17, "lower_mark_eV": -10.0, "upper_mark_eV": -4.8}, "Ge 4p": {"electrons_per_atom": 3.5, "centre_eV": -2.81, "lower_mark_eV": -5.7, "upper_mark_eV": -1.0}}, "states_at_the_fermi_level_per_eV_per_atom": 0.38, "mean_states_per_eV_per_atom_in_ranges_from_the_fermi_level": {"−1.5 to 0 eV": 0.43, "−0.3 to 0 eV": 0.38, "0 to 0.3 eV": 0.35, "0 to 1.5 eV": 0.36}, "shares_at_the_fermi_level_percent": {"Al 3p": 46, "Ca 3d": 38, "Ge 4p": 7, "Ge 4s": 1, "the rest": 7}, "states_at_the_fermi_level_per_eV_per_atom_of_its_element": {"Ca 3d": 0.43, "Al 3p": 0.35, "Ge 4s": 0.031, "Ge 4p": 0.17}}, "ground_state": {"method": "r²SCAN", "program": "our DFT code", "energy_above_hull_meV_per_atom": 73, "magnetic_order": "none"}, "notes_on_the_results": {"notes": ["Within 1.5 eV of the Fermi level the density of states, per eV and atom and averaged over about 0.1 eV, is highest (0.54) at the lower end of that range. Within 1.5 eV of the Fermi level it is lowest (0.29) at the upper end of that range.", "The remaining notes are on the crystal's structure and ground state.", "Another structure of this formula, one from Alexandria in space group R-3m, lies 19 meV per atom below the crystal."]}, "run_times": {"this_property": ["Our DFT code, r²SCAN single point with density of states, 2 runs (6 atoms, 320 k-points, 2,025-point k-mesh for the density of states): 27 to 41 s each on 16 vCPUs (Intel Xeon).", "Of these, the runs added for the analysis of the shells (methods run: r²SCAN) used 11 vCPU-minutes.", "Of these, the runs added for the analysis of the Fermi level (methods run: r²SCAN) used 7.2 vCPU-minutes.", "A calculation may also rest on runs that weren't added for it."]}}